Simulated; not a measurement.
{"formula": "Ca6AuN", "space_group": "C2/m", "property": "magnetic ground state among collinear orders", "method": {"name": "r²SCAN+rVV10", "program": "dft", "known_error": "On metals with no moment on V to Ni or in an f shell in our tests, it told rightly whether a magnet has a net moment or is an antiferromagnet in 4 of 7, gave moments to 7 of 18 that have no magnetic order, and made weak magnets' moments several times too large. Its competing phases and elements may have used any of our builds. Put on one zero, their energies agreed within 0.13 meV per atom in nine of ten, but about one magnetic run in fifty ended in another state."}, "notes": ["The values with spin–orbit coupling rest on a further run, with no atom moved and the spins started along c. All the others leave it out.", "The polarisation is averaged over about 0.1 eV.", "This is the lowest state found from two collinear starts."], "caution": "Some of these results are doubtful; see the notes after them.", "values": {"magnetic_order": "ferromagnetic", "kind_of_order_is_decided_in_this_method": false, "net_moment_μB_per_formula_unit": 0.52, "magnetisation_T": 0.025, "spin_polarisation_at_fermi_level_percent": 11, "with_spin_orbit": {"net_spin_moment_μB_per_formula_unit": 0.27}, "without_it_on_the_same_k_points": {"net_spin_moment_μB_per_formula_unit": 0.26}}, "structure": {"cell": {"a": 6.884, "b": 11.324, "c": 6.582, "beta": 105.88}, "sites": [["Ca", "4i", 0.2487, 0, 0.6967], ["Ca", "8j", 0.1898, 0.3468, 0.7381], ["Au", "2a", 0, 0, 0], ["N", "2d", 0, 0.5, 0.5]], "relaxed_in": "r²SCAN+rVV10", "starting_structure": "a calculated one from the Alexandria database"}, "ground_state": {"method": "r²SCAN+rVV10", "program": "dft", "energy_above_hull_meV_per_atom": 79}, "notes_on_the_results": {"notes": ["The magnetic order is undecided, since no order with opposed spins was tried. The values are for parallel spins. The moment lies between the atoms. DFT often gives a metal weak moments that the real one lacks, so this one's may not be real.", "Its states at the Fermi level have no value with spin–orbit coupling, since the ground state and the further runs with it and without it don't all have the same net moment, which may or may not be the coupling's doing."]}}